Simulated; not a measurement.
{"formula": "Ti2Cu3", "space_group": "I4/mmm", "property": "magnetic moments under pressure", "method": {"name": "r²SCAN, from cells of slightly less and more volume with the shape and atoms relaxed, at 0 K", "program": "dft", "known_error": "In our tests of r²SCAN on three strongly magnetic metals, the net moment's fall with pressure was within 12% of the measured one in two of them, but three times too small in YFe₂, and in 29 crystals whose d ln m/d ln V was 1 or more, another meta-GGA found no magnetic order in half, and typically differed by a factor of two in the rest."}, "notes": ["The remaining notes are on the crystal's structure and ground state.", "A real form can lie above another if it is made at high pressure or temperature. DFT can also misrank two forms, as r²SCAN puts rutile above anatase, and hcp Co above bcc.", "r²SCAN can give a metal moments that are too large, or that the real one lacks, and can choose the wrong order."], "caution": "The crystal's structure or ground state is in some doubt; see the notes after the results.", "structure": {"cell": {"a": 3.099, "c": 14.207}, "sites": [["Ti", "4e", 0, 0, 0.3952], ["Cu", "2a", 0, 0, 0], ["Cu", "4e", 0, 0, 0.2062]], "relaxed_in": "r²SCAN", "starting_structure": "a calculated one from the Materials Project"}, "values": {"log_moment_slope_with_log_volume": 1.15, "hydrostatic_bulk_modulus_GPa": 147}, "ground_state": {"method": "r²SCAN", "program": "dft", "energy_above_hull_meV_per_atom": 40, "magnetic_order": "antiferromagnetic", "kind_of_order_is_decided_in_this_method": false}, "notes_on_the_results": {"notes": ["With 2% less and more volume (steps of 0.02 in ln V), and the shape and atoms relaxed, in the same magnetic order, the pressure changes by +3.07 and −2.80 GPa, which is a bulk modulus of 147 GPa. Each 1% of volume changes a by 0.32% and c by 0.35%.", "The integral of the spin density's size, which is 0.30 μB per atom, changes by −2.20% when squeezed and by +2.39% when stretched, so d ln m/d ln V is 1.15.", "The remaining notes are on the crystal's structure and ground state.", "Another structure of this formula, a measured one (COD 1525232) in space group P4/nmm, lies 38 meV per atom below the crystal.", "The magnetic order is undecided, since the lowest states are too close to rank with confidence."]}, "run_times": {"this_property": ["r²SCAN relaxation in a fixed cell, 7 runs (10 atoms, 676 k-points, spin-polarised): from 14 s (1 step) to 45 s (3 steps) on 16 vCPUs, summing to 3.0 min."]}}